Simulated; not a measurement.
{"formula": "CuSeS", "space_group": "P2/m", "property": "relaxed structure and formation energy", "method": {"name": "r²SCAN", "program": "dft", "known_error": "On compounds other than oxides and halides in our tests, it missed measured formation enthalpies by 0.06 eV per atom and volumes by 1.6% on average. Its competing phases and elements may have used any of our builds. Put on one zero, their energies agreed within 0.13 meV per atom in nine of ten, but about one magnetic run in fifty ended in another state."}, "notes": ["A learned potential took the relaxation's first steps, and DFT finished it. No distortion of lower symmetry was looked for, except any that an order of spins or orbitals brings, so the crystal may be unstable against one.", "The hull is built from a list of measured and predicted phases of these elements, in the same method. Most of those were relaxed by a learned potential and then loosely by DFT, which in a few left the potential's cell as it was.", "In our tests the cohesive energies of 22 transition metals missed by 0.4 eV per atom on average, and a compound carries its elements' errors in proportion.", "The states at the Fermi level are averaged over about 0.1 eV.", "A label such as Cu1 counts that element's sites, in the structure's order.", "The formation energy is relative to fcc Cu, trigonal Se and orthorhombic S₈."], "structure": {"cell": {"a": 4.843, "b": 3.679, "c": 6.088, "beta": 90.13}, "sites": [["Cu", "1a", 0, 0, 0], ["Cu", "1h", 0.5, 0.5, 0.5], ["Se", "2m", 0.1879, 0, 0.383], ["S", "2n", 0.3289, 0.5, 0.9013]], "relaxed_in": "r²SCAN", "before_relaxation": {"source": "a calculated one from the Open Quantum Materials Database", "space_group": "P2/m", "cell": {"a": 4.867, "b": 3.717, "c": 6.084, "beta": 90.11}, "sites": [["Cu", "1a", 0, 0, 0], ["Cu", "1h", 0.5, 0.5, 0.5], ["Se", "2m", 0.1894, 0, 0.3821], ["S", "2n", 0.3299, 0.5, 0.9007]]}}, "values": {"formation_energy_eV_per_atom": -0.139, "energy_above_hull_meV_per_atom": 56, "cohesive_energy_eV_per_atom": 3.26, "band_gap_eV": 0.0, "states_at_fermi_level_per_eV_per_atom": 0.45, "unenhanced_sommerfeld_coefficient_mJ_per_K2_per_mol_of_atoms": 1.06, "density_g_per_cm3": 5.34, "volume_Å3_per_atom": 18.08, "magnetic_order": "none", "dimensions_of_bonding": 3, "is_polar": false, "nearest_neighbours_Å": {"S–S": 2.04, "Se–Se": 2.31, "Cu–Se": 2.48}, "neighbours": {"Cu1": "2 Se at 2.50 Å and 4 S at 2.51 Å [CuSe₂S₄ octahedron, angles 86 to 94°]", "Cu2": "4 Se at 2.48 Å and 2 S at 2.58 Å [CuSe₄S₂ octahedron, angles 84 to 96°]", "Se": "1 Se at 2.31 Å and 3 Cu (2 at 2.48 and 1 at 2.50 Å)", "S": "1 S at 2.04 Å and 3 Cu (2 at 2.51 and 1 at 2.58 Å)"}, "shortest_distances_of_other_pairs_Å": {"Cu–Cu": 3.68}, "lowest_mixture_of_other_formulas": [{"formula": "CuS", "space_group": "R-3m", "share_of_atoms": 0.667, "formation_energy_eV_per_atom": -0.293, "structure_is_from": "our own calculations"}, {"formula": "Se", "share_of_atoms": 0.333}], "energy_above_that_mixture_meV_per_atom": 56}, "measured": ["Measured on CuSSe (phase not stated): band gap 0 eV (a metal, no gap)."], "notes_on_the_results": {"notes": ["Through its 2 Se and 4 S, Cu1 shares edges with 2 Cu, and corners with 8 Cu (Cu–Se/S–Cu 116 to 119°). Through its 4 Se and 2 S, Cu2 shares edges with 2 Cu, and corners with 8 Cu (Cu–Se/S–Cu 116 to 119°).", "The CuS in the mixture lies 8 meV per atom below a measured form, which is in space group P6_3/mmc (COD 9009723).", "Another structure of this formula, one from the Materials Project in space group P2_13, lies 2 meV per atom above the crystal, which counts as a tie, and its volume is about 2% smaller.", "No lower state came from starting with parallel or opposed spins."]}, "run_times": {"relaxation_and_ground_state": ["The learned potential PET-MAD, first guess at the structure, which DFT may not use (6 atoms): 15 s on 4 vCPUs (Intel Xeon).", "r²SCAN single point, 10 runs (6 atoms): from 11 s (288 k-points, light settings) to 42 s (800 k-points) on 4 vCPUs (Intel Xeon), summing to 3.2 min.", "r²SCAN single point, 4 runs (12 atoms, spin-polarised, light settings): from 12 s (150 k-points) to 17 s (160 k-points) on 16 vCPUs (Intel Xeon), summing to 55 s.", "r²SCAN relaxation (6 atoms, 320 k-points, 6 steps): 12 s on 16 vCPUs (Intel Xeon).", "r²SCAN single point with band energies (6 atoms, 400 k-points, bands at 533 k-points): 22 s on 16 vCPUs (Intel Xeon).", "Together these used 38 vCPU-minutes."]}}